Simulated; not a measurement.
{"formula": "CdGeAs2", "space_group": "I-42d", "property": "the elastic constants, and the bulk, shear and Young's moduli", "method": {"name": "small strains, starting from the crystal as relaxed in rVV10", "program": "VASP 6.6.1", "run_in": "rVV10", "as_run": ["VASP strained the relaxed crystal, in rVV10."], "in_general": "The cell is strained slightly along each independent direction, its atoms are relaxed, and the elastic constants are read from the stresses, in the ground state's own method and magnetic order. The moduli are Hill's means for a dense polycrystal at 0 K. They say how a perfect crystal gives at first, and nothing of when it yields or breaks. Our DFT code, VASP or ABINIT gives the forces and stresses, and our own scripts fit the constants to them. Outside our DFT code they also relax the atoms, and they correct VASP's stress for its cutoff."}, "notes": ["VASP strained the relaxed crystal, in rVV10."], "values": {"bulk_modulus_in_GPa": 51, "shear_modulus_in_GPa": 25, "Young's_modulus_in_GPa": 64}, "structure": {"cell": {"a": 6.093, "c": 11.543}, "sites": [["Cd", "4a", 0, 0, 0], ["Ge", "4b", 0, 0, 0.5], ["As", "8d", 0.2754, 0.25, 0.125]], "relaxed_in": "rVV10", "starting_structure": "a calculated one from the Materials Project"}, "notes_on_the_results": {"notes": ["Elastic constants in GPa (atoms relaxed under strains of about 1%, x along a and y in the plane of a and b): C₁₁ = 75.5, C₁₂ = 39.7, C₁₃ = 41.1, C₃₃ = 67.1, C₄₄ = 34.0, C₆₆ = 32.1.", "A polycrystal, by Hill's mean: bulk modulus 51.2 GPa, shear modulus 24.8 GPa, Young's modulus 64.0 GPa, Poisson's ratio 0.29."]}, "run_times": {"this_calculation": ["The learned potential PET-OMat, finite-difference Hessian to precondition DFT's relaxation, 4 runs (8 atoms): 11 to 13 s each on 4 vCPUs (AMD EPYC), summing to 47 s.", "VASP, rVV10 relaxation in a fixed cell for the elastic constants, 4 runs (8 atoms, 11×11×11 k-mesh, 3 steps): 9.3 to 37 min each on 16 vCPUs (AMD EPYC), summing to 1.7 h.", "Together these used 27 vCPU-hours."]}}